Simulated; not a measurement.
{"film": "amorphous In–Zn oxide (In:Zn = 2:1)", "defect": "an oxygen vacancy", "method": "Plane-wave PAW DFT in VASP 6.6.1, with the potentials In_d, Ga_d_GW, Zn, O and H, at 450 eV, in a periodic amorphous cell of about 72 metal atoms, made self-consistent at the one k-point (¼, ¼, ¼). Each run begins with a rough one in PBEsol, which in a charged cell gives a BRMIX warning, as it starts from neutral atoms. Every run is a single point at a structure that r²SCAN relaxed in our DFT code, in a cell that a learned potential had quenched. A defect's structure is a minimum from a search about one site. It needn't be the lowest there, nor its charge the stable one. The cell has one defect for about 100 O, and a uniform background cancels any charge. Its O are matched to the perfect film's by the least movement, which also names any vacant site, and a distance from the defect is from the nearest of that site and its H. The O K edge is the absorption of X-rays by one O's 1s electron, in the dipole approximation, as the mean of three polarisations. The cell is made self-consistent, without spin, with a whole 1s electron or half of one taken from that O and from the cell, in the meta-GGA r²SCAN or LAK. With that density held, the empty levels are found at four special k-points. A line's energy is its level, plus the cost in total energy of the whole hole in the same functional, plus one constant for each method, which puts crystalline ZnO's highest peak at 537.6 eV, the median of seven published spectra, which span 1.1 eV. Lines are Gaussians, 1 eV wide at half height, and there are no vibrations or excitations of a second electron. Everything is for 528 to 548 eV. The edge is where the cross-section first reaches 0.25 Mb, the mean energy is weighted by it, and a peak is a maximum that stands out by 3% of the highest. An initial-state shift is the depth of r²SCAN's 1s level with no hole, less the mean in the perfect cell. For that, the levels of the half of the atoms that lie furthest from the defect are aligned with the perfect cell's. The O is the hydroxyl's, or at a vacancy the one within 4 Å whose level the vacancy changes most, up or down. It's compared with the O at the same site of the perfect film. A film's spectrum would be the mean over all its O. The initial-state shifts aren't corrected for the charged defect's periodic images or background. In, Ga and Zn count as bonded to O within 2.65, 2.35 and 2.5 Å, and to H within 2.45, 2.2 and 2.25, and H to O within 1.3.", "film's_making": "The film is modelled by 8 cubic, periodic and stoichiometric cells of 168 atoms, with no surface and no hydrogen of their own. A learned potential cooled each from a melt, at 30 K/ps from 1,900 to 700 K, at no pressure. Most compositions were cooled more slowly, but those like this one then tend to crystallise. r²SCAN relaxed the cells to zero pressure, though a cube keeps a shear stress of about 1 GPa, and aged them: it put a vacancy (neutral, and +2) or a proton at each O, or a hydride beside each metal atom, relaxed, undid that and relaxed again, and kept any form that was over 0.04 eV lower with no O–O or metal–metal bond. A wider search can still find lower ones. A sputtered or ALD film isn't made so, and its structure may differ.", "known_errors": "At three sites in r²SCAN with a whole hole, a 3×3×3 mesh in place of the four k-points changed the cross-section by 1% on average, and moved the edge and peaks by at most 0.1 eV, though a faint peak can come or go. No larger cell was tried, and no second code has repeated a spectrum.", "lab_check": "Six measured peaks of crystalline β-Ga₂O₃, In₂O₃ and Mg(OH)₂ were compared with our nearest ones. On the scale that we had fixed beforehand, from the highest peaks of ZnO and MgO, r²SCAN's with a whole hole were 1.0 eV off on average, or 30% of the peaks' spacing, which misses our bar of 15%. That matched different peaks of MgO, so after seeing the spectra we set the scale here on ZnO alone. On it the miss is 0.5 eV (15%) with a whole hole in either functional, which is no fresh test. Half a hole does as well on the oxides, but gives no separate first peak in the hydroxide. The heights weren't checked, and we found no measured spectrum of a film like these or of a defect.", "series": "O K edges: oxygen vacancies in amorphous In–Zn oxide (In:Zn = 2:1)", "cell": {"name": "cell 7, site 115", "atoms_with_no_defect": "In48 Zn24 O96", "side_Å": 13.01, "film's_density_g/cm³": 6.48}, "charge": "+2", "metals_about_the_vacant_site_in_the_perfect_film": "In2Zn", "atoms_within_4_Å_of_the_defect_or_described_below,_by_their_numbers_in_this_cell,_xyz_in_Å": "the vacant site: 0.00 0.00 0.00; O 73: -1.59 -0.29 0.98; In 30: -0.51 1.35 1.91; Zn 58: 2.10 -1.48 0.22; O 124: -0.15 -1.09 -2.54; In 36: -2.62 -0.67 -0.80; In 45: -0.84 -1.83 2.20; O 80: 1.18 -2.30 1.75; In 46: -0.31 0.90 -2.99; O 93: -1.32 2.84 0.73; O 137: 0.18 -0.15 3.22; O 112: 3.00 -0.12 1.38; O 111: -2.44 0.98 -2.03; O 87: -0.46 2.71 -1.91; Zn 51: -2.19 2.57 -0.90; O 105: 3.02 -1.00 -1.45; O 102: 1.39 2.38 2.21; O 157: 1.73 1.35 -2.80; In 15: 1.37 3.17 -1.15; O 89: 1.84 -3.21 -0.79; In 21: 1.76 -2.12 -2.69; Zn 59: 3.17 1.83 1.32; O 72: 3.16 2.21 -0.59; O 100: -2.62 -2.52 -1.61", "about_this_form": ["The perfect film here is a lower form of the cell, to which the search for this defect led."], "O": "atom 73", "is": "the most changed O within 4 Å", "neighbours_(and_how_many_O_each_metal_has)": "In at 2.10 Å (4 O), In at 2.11 Å (5 O), In at 2.17 Å (5 O)", "from_the_defect_Å": 1.89, "in_the_perfect_film": "In at 2.13 Å (5 O), In at 2.14 Å (5 O), In at 2.14 Å (5 O), In at 2.38 Å (6 O)", "moved_from_there_Å": 0.86, "initial-state_shift_in_r²SCAN_eV": 0.48, "of_which_the_change_from_the_perfect_film_eV": 0.42, "absorption_in_the_perfect_film": {"cross-section_in_Mb_at_every_0.5_eV_from_528_eV": {"r²SCAN, whole hole": "0.00 0.00 0.00 0.00 0.01 0.03 0.09 0.19 0.37 0.67 1.07 1.20 0.95 0.64 0.59 0.67 0.65 0.61 0.67 0.77 0.77 0.70 0.64 0.58 0.56 0.51 0.44 0.36 0.32 0.31 0.28 0.24 0.27 0.33 0.37 0.37 0.36 0.34 0.33 0.37 0.42", "r²SCAN, half a hole": "0.00 0.00 0.00 0.01 0.03 0.07 0.14 0.23 0.40 0.69 1.07 1.23 0.98 0.77 0.76 0.75 0.71 0.76 0.88 0.93 0.90 0.85 0.79 0.77 0.74 0.67 0.55 0.45 0.43 0.37 0.30 0.30 0.35 0.39 0.41 0.41 0.38 0.36 0.39 0.44 0.46", "LAK, whole hole": "0.00 0.00 0.00 0.00 0.01 0.04 0.09 0.20 0.37 0.68 1.06 1.17 0.93 0.65 0.61 0.68 0.64 0.57 0.64 0.74 0.73 0.65 0.59 0.53 0.51 0.48 0.42 0.36 0.32 0.31 0.29 0.24 0.27 0.33 0.37 0.37 0.36 0.34 0.33 0.38 0.42"}, "peaks_in_eV_(and_Mb)": {"r²SCAN, whole hole": "533.4 (1.21), 535.7 (0.68), 537.7 (0.79), 545.3 (0.37)", "r²SCAN, half a hole": "533.4 (1.24), 537.5 (0.93), 545.3 (0.41)", "LAK, whole hole": "533.4 (1.18), 535.6 (0.69), 537.6 (0.75), 545.3 (0.37)"}, "edge_eV": {"r²SCAN, whole hole": 531.69, "r²SCAN, half a hole": 531.56, "LAK, whole hole": 531.68}, "mean_energy_eV": {"r²SCAN, whole hole": 538.24, "r²SCAN, half a hole": 538.34, "LAK, whole hole": 538.23}}, "absorption_with_the_defect": {"cross-section_in_Mb_at_every_0.5_eV_from_528_eV": {"r²SCAN, whole hole": "0.00 0.00 0.00 0.00 0.00 0.02 0.09 0.28 0.61 0.94 1.23 1.24 1.00 0.73 0.55 0.53 0.58 0.62 0.65 0.63 0.54 0.46 0.45 0.43 0.38 0.36 0.38 0.34 0.30 0.30 0.32 0.32 0.32 0.35 0.39 0.44 0.50 0.51 0.48 0.48 0.47", "r²SCAN, half a hole": "0.00 0.00 0.00 0.00 0.02 0.06 0.16 0.33 0.57 0.91 1.20 1.26 1.15 0.94 0.78 0.74 0.75 0.82 0.87 0.78 0.63 0.61 0.61 0.53 0.46 0.49 0.45 0.39 0.37 0.37 0.37 0.36 0.37 0.41 0.44 0.50 0.51 0.50 0.52 0.53 0.52", "LAK, whole hole": "0.00 0.00 0.00 0.00 0.01 0.03 0.11 0.34 0.68 0.96 1.20 1.18 0.96 0.72 0.54 0.52 0.57 0.60 0.60 0.59 0.52 0.44 0.42 0.41 0.37 0.34 0.37 0.33 0.29 0.30 0.33 0.33 0.32 0.34 0.39 0.45 0.50 0.50 0.47 0.46 0.45"}, "peaks_in_eV_(and_Mb)": {"r²SCAN, whole hole": "533.2 (1.28), 537.2 (0.65), 546.2 (0.51)", "r²SCAN, half a hole": "533.3 (1.27), 536.9 (0.87)", "LAK, whole hole": "533.2 (1.23), 537.1 (0.60), 546.2 (0.51)"}, "edge_eV": {"r²SCAN, whole hole": 531.44, "r²SCAN, half a hole": 531.27, "LAK, whole hole": 531.34}, "mean_energy_eV": {"r²SCAN, whole hole": 538.3, "r²SCAN, half a hole": 538.28, "LAK, whole hole": 538.25}}, "change_from_the_perfect_film_eV": {"edge": {"r²SCAN, whole hole": -0.25, "r²SCAN, half a hole": -0.29, "LAK, whole hole": -0.34}, "mean energy": {"r²SCAN, whole hole": 0.07, "r²SCAN, half a hole": -0.06, "LAK, whole hole": 0.02}}, "run_times": ["r²SCAN ground state, with core levels and field gradients, in VASP, 2 runs (167 to 168 atoms): 723 to 1,074 s each on 16 vCPUs (AMD EPYC, Intel Xeon).", "r²SCAN single point with a core hole, and its absorption at that density, in VASP, 2 runs (167 to 168 atoms): 1,987 to 2,326 s each on 16 vCPUs (AMD EPYC, Intel Xeon).", "r²SCAN single point with half a core hole, and its absorption at that density, in VASP, 2 runs (167 to 168 atoms): 2,029 to 2,340 s each on 16 vCPUs (AMD EPYC).", "LAK single point with a core hole, and its absorption at that density, in VASP, 2 runs (167 to 168 atoms): 1,471 to 1,922 s each on 16 vCPUs (AMD EPYC).", "LAK ground state, with core levels and field gradients, in VASP, 2 runs (167 to 168 atoms): 627 to 705 s each on 16 vCPUs (AMD EPYC)."]}